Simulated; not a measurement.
{"series": "The residual resistivity of Ni2Al3 (D513) as it loses its order", "what_changes": "the long-range chemical order, and lastly the lattice", "about": "These values are gathered from the members' own records, and the series may have further members that aren't given here. A pair of members is compared in the methods that have both. The methods disagree on it if two put it in opposite orders, each by more than any stated margin, and it's otherwise too close to tell if one is within that margin. Signs are counted likewise. A percentage is null where the mean size is within the margin. Agreement between methods doesn't show that they're right.", "quantities": [{"quantity": "the residual resistivity, in µΩ·cm", "methods_and_checks": [{"for": ["an order of 0.90", "an order of 0.75", "an order of 0.50", "an order of 0.00"], "about": "The Kubo–Greenwood formula on plane-wave DFT in VASP, with our own extrapolation from an added scattering rate η to none, in three random supercells of about 200 sites, with their atoms at rest after relaxations by a learned potential and then PBEsol. The cells' scatter leaves a value unsure by several per cent or more, in all the methods alike, so close members' order is unsure. We didn't calculate whether a crystal would hold so much disorder. We compared about 680 of our results with about 3 defects for each 100 sites, in PBEsol, with the dilute limit by another method and program, which they needn't match exactly. In hosts with ample carriers, about 530 defects with no spin gave a median of 0.99 times that limit, with four fifths between 0.78 and 1.22 times, and all between 0.3 and 2.5. Another 70 weak scatterers, whose limit is under 5 µΩ·cm, gave 0.8 to 2.3 times, and 34 that were run with spin 0.2 to 1.9. In semimetals and other hosts with few carriers, 46 gave 0.1 to 3.3 times. That leaves out the cases that we call unresolved and ten whose guests lay in another place, and no larger amount was compared. The functionals share these errors, so their spread is no bound on them. This method narrowly passed its lab check on crystals. r²SCAN (or PBEsol, for three with moments) was off by a factor of 1.32 on average, where our limit for passing is 1.35, against the measured residual resistivities of 21 crystals with 2 to 26% of vacancies or solutes. It gave 0.6 to 1.3 times the measured value, but 3.5 times for one nitride whose perfect crystal is unstable. It put in the right order all ten pairs that differ only in amount, and whose measured values differ by over 20%. None had interstitials or exchanged atoms, and none was of NiAl, TiN, Ru, Mo, Rh or Ir."}, {"for": ["amorphous"], "about": "The Kubo–Greenwood formula on plane-wave DFT in VASP, with our own extrapolation from an added scattering rate η to none, in three glasses of about 140 atoms that a learned potential quenched, with their atoms at rest after relaxations by a learned potential and then PBEsol. The cells' scatter leaves a value unsure by several per cent or more, in all the methods alike, so close members' order is unsure. We haven't tested the size of the glass's cell, or the speed of its quench. This method missed its lab check on glasses. r²SCAN (or PBEsol, for one with moments) was off by a factor of 1.5 on average, where our limit for passing is 1.35, against the measured resistivities of 14 amorphous alloys of transition metals with Si, Al or N. It was too low for 12 of them, and sevenfold too low for the richest in Si. It also put two of Ti with Si in the wrong order, among three pairs that differ only in composition. All were of two elements, only one had N, and none had Cu, Ru, Rh, Ir, B, C, O or two transition metals."}], "members": [{"member": "an order of 0.90", "r²SCAN": 43.1, "PBEsol": 39.5, "LDA": 38.5}, {"member": "an order of 0.75", "r²SCAN": 72.5, "PBEsol": 65.9, "LDA": 64.5}, {"member": "an order of 0.50", "note": "In the relaxation up to 18% of a cell's atoms on sites moved by over 0.6 Å, so the lattice has partly rebuilt itself, and the name says only how it began. A relaxation stopped early, with forces of up to 0.09 eV/Å and pressures of up to 0.3 GPa.", "r²SCAN": 88.1, "PBEsol": 81.7, "LDA": 79.9}, {"member": "an order of 0.00", "note": "In the relaxation up to 72% of a cell's atoms on sites moved by over 0.6 Å, so the lattice has partly rebuilt itself, and the name says only how it began. A cell changed its shape by 4%, which a film's surroundings might not allow.", "r²SCAN": 111.0, "PBEsol": 104.0, "LDA": 102.0}, {"member": "amorphous", "r²SCAN": 115.0, "PBEsol": 109.0, "LDA": 106.0}], "agreement": {"margin": 2.0, "all methods": {"on_each_member's_sign": {"agree": 5, "disagree": 0}, "on_each_pair's_order": {"agree": 10, "disagree": 0}}, "PBEsol against r²SCAN": {"on_each_member's_sign": {"agree": 5, "disagree": 0}, "on_each_pair's_order": {"agree": 10, "disagree": 0}, "mean_difference": -5.92, "mean_absolute_difference_as_percent_of_the_mean_size": 6.9, "mean_absolute_difference_in_changes_between_members_as_percent_of_their_mean_size": 4.1}, "LDA against r²SCAN": {"on_each_member's_sign": {"agree": 5, "disagree": 0}, "on_each_pair's_order": {"agree": 10, "disagree": 0}, "mean_difference": -7.76, "mean_absolute_difference_as_percent_of_the_mean_size": 9.0, "mean_absolute_difference_in_changes_between_members_as_percent_of_their_mean_size": 5.4}}}]}